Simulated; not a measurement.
{"material": "amorphous Hf₀.₈Al₀.₂O₁.₉ on monolayer MoSe₂", "family": "amorphous insulators on monolayer channels", "design": {"channel": "MoSe2", "host": "Hf", "guest": "Al", "share": 0.2, "nitrogen": 0}, "what": "one periodic stack of amorphous Hf₀.₈Al₀.₂O₁.₉ and monolayer MoSe₂, with two interfaces", "formula": "Al8Hf32Mo12H8O80Se24", "method": "A stack is periodic, with one perfect trigonal prismatic sheet of 12 formula units between the two faces of a film of the insulator. The film was melted and quenched alone by the learned potential PET-MAD, with every mass set to 25 u, and four hydrogens on each face, which extra anions balance (two H₂O in an oxide). Restraints kept it within 21 Å, the anions apart, and each hydrogen on an anion near its face. That potential, with D3's dispersion, laid the sheet on the film and set the stack's height. Then r²SCAN+rVV10 relaxed its atoms for up to about eight steps at Γ, and r²SCAN at one other k-point lined up the sheet and the film's middle by the potentials at their atoms. The insulator's edges are medians over 6 cells of the glass alone, which PET-MAD quenched and r²SCAN relaxed. They are from PBE0 with 1/ε∞ of exact exchange, in one snapshot of PET-MAD's zero-point and 300 K vibrations. The sheet is cut from the 2H crystal, as r²SCAN+rVV10 relaxes that. Its edges are the free sheet's in HSE06, each moved as spin–orbit coupling moves r²SCAN's. The code is our DFT code, but for the crystal, the spin–orbit shifts and the glass's ε∞, which are VASP's.", "check_against_measurements": {"summary": "This method failed its check, against 20 barriers for holes by photoemission on MoS₂ and WS₂ of one or more layers. A change of insulator was 1.31 eV off (root mean square), where 0.5 was allowed and predicting no change gives 1.28. The values were 1.0 eV off, and the worst, one each of TiO₂ and ZnO, 2.5 eV. Three changes of channel on silica were 0.95 eV off, against 0.57. Six conduction edges by internal photoemission were from 0.4 eV too low to 1.4 eV too high. These figures are from before hydrogen was tethered to the anions in the melt. The channel's gap, which the barrier for electrons subtracts, is unchecked, as are the density, the permittivity and the bonds.", "properties": {}}, "caveats": ["The barriers rest on the dipoles of the film's faces, which the potential and the assumed amount of hydrogen set, and the standard errors leave that out. The potential feels no long-range field, and nothing keeps a film unpolarised. So a stack's barriers are for the film's middle, between faces whose own can differ by 2 eV. An insulator that is grown on a sheet may meet it quite differently, and its screening of the sheet's gap isn't included.", "A stack has a gap if r²SCAN gives it over 0.3 eV at its one k-point. The others are averaged in, and the mean is unsound if they are the majority.", "By our own rule, a cell is partly crystallised if its cations' strongest Bragg peak is over half a perfect crystal's. Glassy ones have 0.15 to 0.4 of it, and some lie between.", "The hybrid's gaps of these glasses can miss those of real films by about 2 eV either way. Silica's is 9.9 eV against a measured 8.9 (Afanas'ev and Stesmans, 2000).", "The quick quench leaves defects in some films, such as molecules of water, or silicon with under four anions."], "this_stack": {"electron_barrier_ev": 2.106, "hole_barrier_ev": 2.485, "r2scan_gap_at_one_k_point_ev": 1.995}, "mean_of_all_stacks": {"electron_barrier_ev": 1.876, "hole_barrier_ev": 2.715, "percent_with_a_gap": 100.0}, "partly_crystallised": false, "strongest_bragg_peak_of_the_cations": 0.247, "closest_pair_across_without_hydrogen": {"atoms": "Se–O", "angstrom": 2.99}, "hydrogens_on_no_anion": 0, "oxygens_with_two_or_more_hydrogens": 1, "quench_ps": 13.8, "structure_from_learned_potential": {"lattice_angstrom": [[11.46, 0.0, 0.0], [-5.73, 9.924, 0.0], [0.0, 0.0, 23.327]], "sites_fractional": [["Mo", 0.1787, 0.6639, 0.0681], ["Se", 0.8436, 0.3314, 0.9988], ["Se", 0.8451, 0.3304, 0.1396], ["Mo", 0.3446, 0.9963, 0.0681], ["Se", 0.012, 0.663, 0.9974], ["Se", 0.0139, 0.667, 0.1384], ["Mo", 0.1772, 0.1633, 0.0678], ["Se", 0.8442, 0.8296, 0.9964], ["Se", 0.8452, 0.8302, 0.1387], ["Mo", 0.3435, 0.4966, 0.0681], ["Se", 0.0109, 0.1636, 0.997], ["Se", 0.0111, 0.1631, 0.1391], ["Mo", 0.5104, 0.8301, 0.0682], ["Se", 0.1773, 0.4963, 0.997], ["Se", 0.1776, 0.497, 0.1392], ["Mo", 0.5085, 0.328, 0.0695], ["Se", 0.1788, 0.9973, 0.9964], ["Se", 0.1781, 0.9973, 0.1381], ["Mo", 0.6771, 0.6641, 0.0682], ["Se", 0.3445, 0.3298, 0.9972], ["Se", 0.3419, 0.3298, 0.1396], ["Mo", 0.8455, 0.997, 0.0682], ["Se", 0.5103, 0.6635, 0.9969], ["Se", 0.5104, 0.6634, 0.139], ["Mo", 0.6769, 0.1632, 0.0693], ["Se", 0.3445, 0.8304, 0.9968], ["Se", 0.3443, 0.8302, 0.1393], ["Mo", 0.8455, 0.4983, 0.0693], ["Se", 0.511, 0.1634, 0.9983], ["Se", 0.5097, 0.1621, 0.1404], ["Mo", 0.0123, 0.831, 0.0672], ["Se", 0.675, 0.4938, 0.9998], ["Se", 0.6767, 0.4977, 0.1396], ["Mo", 0.0117, 0.3302, 0.0684], ["Se", 0.6786, 0.9978, 0.9983], ["Se", 0.678, 0.9961, 0.1392], ["Hf", 0.5259, 0.2023, 0.5957], ["O", 0.0471, 0.8047, 0.845], ["O", 0.9186, 0.0628, 0.4538], ["O", 0.1659, 0.839, 0.3625], ["O", 0.3903, 0.8783, 0.5643], ["O", 0.3959, 0.4929, 0.8256], ["O", 0.596, 0.5379, 0.6845], ["Hf", 0.1597, 0.226, 0.4022], ["Hf", 0.3463, 0.4458, 0.5613], ["Hf", 0.9335, 0.8875, 0.7074], ["O", 0.9511, 0.795, 0.4451], ["O", 0.9971, 0.2128, 0.3505], ["Hf", 0.7733, 0.5167, 0.3176], ["O", 0.3861, 0.9469, 0.7007], ["O", 0.8262, 0.6151, 0.5442], ["O", 0.8729, 0.5411, 0.2464], ["O", 0.7997, 0.7375, 0.6357], ["O", 0.4951, 0.66, 0.7422], ["Hf", 0.7234, 0.4142, 0.865], ["Hf", 0.8963, 0.2864, 0.7836], ["O", 0.6907, 0.7788, 0.8339], ["O", 0.7607, 0.9006, 0.7123], ["Hf", 0.2573, 0.4655, 0.7513], ["O", 0.5575, 0.3156, 0.4391], ["Hf", 0.4219, 0.8182, 0.7404], ["Hf", 0.5184, 0.8149, 0.5527], ["O", 0.4738, 0.3862, 0.5992], ["O", 0.6161, 0.1001, 0.6084], ["Al", 0.5593, 0.6257, 0.8058], ["Hf", 0.0801, 0.1401, 0.7924], ["Hf", 0.7023, 0.5129, 0.6097], ["O", 0.7736, 0.1839, 0.722], ["Hf", 0.3954, 0.3123, 0.8297], ["O", 0.2803, 0.2865, 0.7535], ["O", 0.2332, 0.7542, 0.4617], ["Hf", 0.2944, 0.612, 0.4262], ["O", 0.1884, 0.144, 0.4749], ["Al", 0.3757, 0.232, 0.4709], ["O", 0.3113, 0.8557, 0.8102], ["O", 0.4065, 0.1375, 0.5247], ["O", 0.974, 0.5254, 0.4894], ["O", 0.5327, 0.3166, 0.883], ["O", 0.113, 0.7496, 0.6171], ["O", 0.4792, 0.7323, 0.4738], ["O", 0.6171, 0.3357, 0.6648], ["O", 0.8859, 0.7373, 0.3375], ["Al", 0.7549, 0.9375, 0.7928], ["Hf", 0.7026, 0.0405, 0.6635], ["Al", 0.0351, 0.9748, 0.4659], ["Hf", 0.0526, 0.6702, 0.4187], ["O", 0.4911, 0.6386, 0.5924], ["O", 0.2593, 0.5393, 0.513], ["O", 0.5258, 0.8434, 0.6656], ["O", 0.2536, 0.6299, 0.7229], ["O", 0.875, 0.1103, 0.8125], ["O", 0.5506, 0.031, 0.8742], ["Hf", 0.6007, 0.8815, 0.4157], ["O", 0.052, 0.9356, 0.6386], ["O", 0.8577, 0.5325, 0.666], ["O", 0.762, 0.2899, 0.4383], ["Hf", 0.5967, 0.1885, 0.3859], ["O", 0.0877, 0.3427, 0.4427], ["O", 0.5942, 0.9282, 0.7836], ["Hf", 0.8559, 0.7356, 0.8338], ["Hf", 0.2198, 0.9294, 0.6706], ["Hf", 0.3129, 0.931, 0.5028], ["O", 0.0327, 0.1321, 0.7069], ["O", 0.4139, 0.7936, 0.3752], ["O", 0.3486, 0.2602, 0.3913], ["Hf", 0.974, 0.7991, 0.5722], ["Al", 0.8011, 0.7292, 0.4043], ["Hf", 0.0596, 0.5896, 0.6725], ["O", 0.2187, 0.1631, 0.8511], ["O", 0.6833, 0.5779, 0.4425], ["O", 0.5144, 0.3212, 0.7604], ["O", 0.6956, 0.0746, 0.3839], ["O", 0.0384, 0.4016, 0.7148], ["Al", 0.049, 0.8917, 0.3361], ["O", 0.2793, 0.4075, 0.6679], ["O", 0.6756, 0.3627, 0.5524], ["O", 0.4049, 0.397, 0.4904], ["O", 0.6031, 0.5185, 0.3283], ["O", 0.4473, 0.0394, 0.3236], ["O", 0.9255, 0.9342, 0.7953], ["O", 0.6597, 0.5423, 0.811], ["O", 0.8606, 0.531, 0.3946], ["O", 0.1322, 0.5754, 0.3821], ["Al", 0.341, 0.8999, 0.3689], ["O", 0.1339, 0.9052, 0.518], ["O", 0.0876, 0.9646, 0.2691], ["O", 0.7076, 0.8077, 0.3928], ["O", 0.3464, 0.4909, 0.3884], ["O", 0.8908, 0.2352, 0.5154], ["O", 0.073, 0.022, 0.3848], ["Hf", 0.7146, 0.4791, 0.7343], ["Hf", 0.6166, 0.7258, 0.6637], ["O", 0.935, 0.935, 0.5347], ["O", 0.7922, 0.2754, 0.8643], ["Hf", 0.0602, 0.2844, 0.6497], ["O", 0.1479, 0.9775, 0.7451], ["O", 0.4209, 0.0142, 0.4282], ["Hf", 0.761, 0.457, 0.4746], ["O", 0.8503, 0.7006, 0.7477], ["O", 0.1155, 0.7515, 0.7262], ["Hf", 0.8838, 0.2089, 0.4252], ["O", 0.1478, 0.3064, 0.5713], ["O", 0.829, 0.5943, 0.8932], ["O", 0.6758, 0.3152, 0.3236], ["O", 0.1005, 0.3327, 0.8038], ["O", 0.8227, 0.4309, 0.7865], ["O", 0.6593, 0.9663, 0.4976], ["O", 0.0535, 0.4586, 0.6093], ["O", 0.3494, 0.1377, 0.6487], ["Hf", 0.0562, 0.4199, 0.524], ["Hf", 0.8409, 0.0422, 0.5387], ["Hf", 0.415, 0.3206, 0.6854], ["O", 0.6998, 0.8952, 0.596], ["Hf", 0.5008, 0.4601, 0.3997], ["O", 0.8825, 0.1357, 0.6192], ["Al", 0.1573, 0.8502, 0.7898], ["H", 0.4482, 0.051, 0.2829], ["H", 0.8767, 0.4704, 0.2258], ["H", 0.956, 0.1377, 0.3245], ["H", 0.0414, 0.9107, 0.2364], ["H", 0.7274, 0.1842, 0.8773], ["H", 0.5449, 0.9753, 0.9063], ["H", 0.5707, 0.9914, 0.8397], ["H", 0.3686, 0.9158, 0.8404]]}, "structure_after_r2scan": {"lattice_angstrom": [[11.46, 0.0, 0.0], [-5.73, 9.924, 0.0], [0.0, 0.0, 23.327]], "sites_fractional": [["Mo", 0.1971, 0.6881, 0.0719], ["Se", 0.8629, 0.3563, 0.0017], ["Se", 0.8647, 0.3549, 0.1433], ["Mo", 0.3639, 0.021, 0.0722], ["Se", 0.0305, 0.6877, 0.0005], ["Se", 0.0324, 0.6905, 0.1433], ["Mo", 0.1969, 0.1885, 0.0714], ["Se", 0.8639, 0.8541, 0.9999], ["Se", 0.8633, 0.8543, 0.1424], ["Mo", 0.3639, 0.5214, 0.0718], ["Se", 0.0307, 0.1886, 0.9999], ["Se", 0.0305, 0.1879, 0.1429], ["Mo", 0.5304, 0.8543, 0.0719], ["Se", 0.1973, 0.5215, 0.0004], ["Se", 0.1972, 0.5212, 0.143], ["Mo", 0.5286, 0.3529, 0.073], ["Se", 0.1981, 0.0218, 0.0002], ["Se", 0.1971, 0.0221, 0.1427], ["Mo", 0.6964, 0.6877, 0.0715], ["Se", 0.3645, 0.3548, 0.0004], ["Se", 0.3621, 0.3544, 0.1436], ["Mo", 0.8645, 0.0216, 0.0714], ["Se", 0.5301, 0.688, 0.0002], ["Se", 0.5304, 0.6878, 0.1431], ["Mo", 0.6965, 0.188, 0.0727], ["Se", 0.3635, 0.8546, 0.0006], ["Se", 0.3639, 0.8542, 0.1434], ["Mo", 0.8643, 0.523, 0.0729], ["Se", 0.5301, 0.1876, 0.0015], ["Se", 0.5296, 0.1868, 0.1443], ["Mo", 0.0309, 0.8548, 0.0713], ["Se", 0.6945, 0.5177, 0.0023], ["Se", 0.6957, 0.5217, 0.1437], ["Mo", 0.0308, 0.3547, 0.0717], ["Se", 0.6975, 0.0222, 0.0012], ["Se", 0.6977, 0.0208, 0.1432], ["Hf", 0.5117, 0.1581, 0.5949], ["O", 0.0607, 0.7889, 0.8303], ["O", 0.9185, 0.0544, 0.4576], ["O", 0.1421, 0.8132, 0.3513], ["O", 0.3687, 0.9124, 0.5833], ["O", 0.4139, 0.4989, 0.8215], ["O", 0.5926, 0.5246, 0.6836], ["Hf", 0.1169, 0.1932, 0.4022], ["Hf", 0.3404, 0.4535, 0.5603], ["Hf", 0.9711, 0.9136, 0.7062], ["O", 0.9317, 0.7657, 0.4634], ["O", 0.9471, 0.17, 0.3519], ["Hf", 0.7406, 0.4829, 0.3189], ["O", 0.3816, 0.9379, 0.6995], ["O", 0.8168, 0.5687, 0.5416], ["O", 0.8685, 0.5469, 0.2544], ["O", 0.7678, 0.6974, 0.6143], ["O", 0.5249, 0.6764, 0.7384], ["Hf", 0.7399, 0.4287, 0.8631], ["Hf", 0.9121, 0.3009, 0.7828], ["O", 0.705, 0.7873, 0.8295], ["O", 0.78, 0.902, 0.7085], ["Hf", 0.2665, 0.4702, 0.7514], ["O", 0.5016, 0.2813, 0.4275], ["Hf", 0.4409, 0.8283, 0.7409], ["Hf", 0.5184, 0.8528, 0.5697], ["O", 0.4601, 0.3896, 0.5991], ["O", 0.6221, 0.069, 0.6052], ["Al", 0.5771, 0.6325, 0.8012], ["Hf", 0.0923, 0.1538, 0.7959], ["Hf", 0.6762, 0.484, 0.6034], ["O", 0.8049, 0.2088, 0.7151], ["Hf", 0.4079, 0.3168, 0.8286], ["O", 0.2852, 0.2842, 0.7542], ["O", 0.1811, 0.7342, 0.4588], ["Hf", 0.2728, 0.6231, 0.4304], ["O", 0.1872, 0.1369, 0.472], ["Al", 0.3653, 0.2233, 0.4794], ["O", 0.3292, 0.8654, 0.8073], ["O", 0.4, 0.1191, 0.5231], ["O", 0.9541, 0.4935, 0.4819], ["O", 0.5494, 0.3293, 0.8814], ["O", 0.0905, 0.7114, 0.6029], ["O", 0.4183, 0.7909, 0.4912], ["O", 0.5944, 0.3081, 0.6592], ["O", 0.8799, 0.7108, 0.3551], ["Al", 0.7757, 0.9438, 0.789], ["Hf", 0.7196, 0.0364, 0.6714], ["Al", 0.0379, 0.9614, 0.4719], ["Hf", 0.02, 0.6435, 0.4054], ["O", 0.4759, 0.652, 0.5903], ["O", 0.2405, 0.5276, 0.5096], ["O", 0.5289, 0.8431, 0.6633], ["O", 0.2835, 0.6432, 0.7409], ["O", 0.886, 0.12, 0.8093], ["O", 0.5817, 0.0489, 0.8684], ["Hf", 0.5697, 0.8484, 0.4236], ["O", 0.0421, 0.8965, 0.633], ["O", 0.8336, 0.5086, 0.6615], ["O", 0.7168, 0.2477, 0.4416], ["Hf", 0.5612, 0.1607, 0.3849], ["O", 0.0568, 0.3186, 0.4392], ["O", 0.6312, 0.9608, 0.7684], ["Hf", 0.8754, 0.7428, 0.825], ["Hf", 0.2254, 0.9027, 0.6515], ["Hf", 0.3031, 0.9085, 0.4996], ["O", 0.0469, 0.1325, 0.7084], ["O", 0.3904, 0.7907, 0.3768], ["O", 0.2984, 0.306, 0.3756], ["Hf", 0.9524, 0.7645, 0.5614], ["Al", 0.787, 0.7108, 0.4183], ["Hf", 0.027, 0.5673, 0.663], ["O", 0.2301, 0.1755, 0.8539], ["O", 0.6688, 0.5477, 0.4453], ["O", 0.5128, 0.3082, 0.7577], ["O", 0.656, 0.0341, 0.3888], ["O", 0.0582, 0.4195, 0.7141], ["Al", 0.0251, 0.8707, 0.3369], ["O", 0.2775, 0.406, 0.6682], ["O", 0.6407, 0.3251, 0.5482], ["O", 0.3942, 0.3905, 0.4914], ["O", 0.5875, 0.5105, 0.3301], ["O", 0.4241, 0.0254, 0.3179], ["O", 0.9473, 0.9468, 0.7982], ["O", 0.6737, 0.5457, 0.8049], ["O", 0.8317, 0.4831, 0.3915], ["O", 0.119, 0.5589, 0.3776], ["Al", 0.3158, 0.8885, 0.3623], ["O", 0.137, 0.9047, 0.5199], ["O", 0.0354, 0.951, 0.2738], ["O", 0.7034, 0.7987, 0.4091], ["O", 0.4272, 0.5984, 0.4095], ["O", 0.8698, 0.2149, 0.5171], ["O", 0.0541, 0.9865, 0.3918], ["Hf", 0.7015, 0.4586, 0.7299], ["Hf", 0.6227, 0.7187, 0.658], ["O", 0.9375, 0.9284, 0.5389], ["O", 0.8196, 0.2973, 0.8653], ["Hf", 0.0615, 0.2873, 0.6495], ["O", 0.1614, 0.9665, 0.7348], ["O", 0.3788, 0.0005, 0.4226], ["Hf", 0.7476, 0.4286, 0.4746], ["O", 0.8666, 0.7183, 0.7392], ["O", 0.1268, 0.7352, 0.7121], ["Hf", 0.8451, 0.1712, 0.4285], ["O", 0.1458, 0.304, 0.5714], ["O", 0.8401, 0.6085, 0.8903], ["O", 0.6457, 0.2852, 0.321], ["O", 0.1102, 0.3428, 0.8049], ["O", 0.8286, 0.4346, 0.7829], ["O", 0.6585, 0.948, 0.5016], ["O", 0.027, 0.4317, 0.6062], ["O", 0.3383, 0.1218, 0.6427], ["Hf", 0.0376, 0.3968, 0.5191], ["Hf", 0.8409, 0.0292, 0.5426], ["Hf", 0.4038, 0.302, 0.6815], ["O", 0.7057, 0.8895, 0.6002], ["Hf", 0.4781, 0.4583, 0.4005], ["O", 0.8922, 0.1252, 0.6222], ["Al", 0.1742, 0.8402, 0.7756], ["H", 0.4375, 0.042, 0.2775], ["H", 0.9105, 0.5, 0.2379], ["H", 0.9017, 0.0963, 0.3253], ["H", 0.0133, 0.9056, 0.2375], ["H", 0.7624, 0.2068, 0.8804], ["H", 0.5787, 0.988, 0.8977], ["H", 0.6044, 0.0187, 0.8324], ["H", 0.373, 0.9284, 0.8382]]}, "definitions": "The barrier for holes is the channel's valence edge less the insulator's, and that for electrons is the insulator's conduction edge less the channel's. By our own rule, the glass's valence edge passes over one filled level for every 20 anions, which in oxides usually puts it 0.2 to 0.7 eV under the highest, and with nitrogen can put it further. Its conduction edge passes over up to as many empty levels that are spread over fewer than ten atoms.", "run_times": ["r²SCAN and HSE06 on the channel in our DFT code, 2 runs (3 to 12 atoms): 10 to 58 s each on 16 vCPUs (AMD EPYC).", "melt, quench and vibrations of the glass with PET-MAD, 6 runs (116 atoms): 1,861 to 2,797 s each on 4 vCPUs (AMD EPYC).", "r²SCAN relaxation of the glass in our DFT code, 6 runs (116 atoms): 190 to 754 s each on 16 vCPUs (AMD EPYC, Intel Xeon).", "levels of the glass in our DFT code, once with HSE06 and twice with dielectric-dependent PBE0, 6 runs (116 atoms): 586 to 992 s each on 16 vCPUs (AMD EPYC, Intel Xeon).", "melt and quench of the film with PET-MAD, 16 runs (128 atoms): 2,129 to 2,770 s each on 4 vCPUs (AMD EPYC).", "relaxation of the sheet on the film with PET-MAD and D3, 16 runs (164 atoms): 419 to 1,686 s each on 4 vCPUs (AMD EPYC).", "r²SCAN+rVV10 relaxation of the stack in our DFT code, 16 runs (164 atoms): 115 to 272 s each on 16 vCPUs (AMD EPYC)."]}